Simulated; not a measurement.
{"formula": "Rb6ZrF12", "space_group": "R-3", "property": "Bader charges", "method": {"name": "r²SCAN, with Bader's analysis of the density", "program": "our DFT code", "known_error": "In our tests on over 100 crystals, our DFT code's and VASP's mean charges of an element differed by 0.01 e in the median, and by about 0.3 e at most, in perchlorates, where our DFT code's match a calculation with all the electrons."}, "notes": ["Sites are numbered by element in the order of the structure's list, and are given only where an element's atoms differ by 0.05 e or more.", "A Bader charge is not an oxidation state: in a salt it's usually smaller, and in an alloy it also counts how the atoms share the space.", "Our own script averages the atoms' charges, and gives any maximum of the density on a bond between two like atoms of a non-metal or metalloid to those atoms.", "Electrons between the atoms, as in an electride, count as an atom's unless the density has a maximum there.", "The remaining notes are on the crystal's structure and ground state.", "r²SCAN can give a metal moments that are too large, or that the real one lacks, and can choose the wrong order."], "caution": "The crystal's structure or ground state is in some doubt; see the notes after the results.", "values": {"mean_charges_e": {"Rb": 0.91, "Zr": 2.87, "F": -0.7}, "charges_of_unlike_sites_e": {"F1": -0.79, "F2": -0.6}, "mean_basin_volumes_Å3": {"Rb": 26.3, "Zr": 9.9, "F": 18.1}}, "structure": {"cell": {"a": 11.626, "c": 10.828}, "sites": [["Rb", "18f", 0.0681, 0.4773, 0.3173], ["Zr", "3a", 0, 0, 0], ["F", "18f", 0.0427, 0.1616, 0.8971], ["F", "18f", 0.0742, 0.2551, 0.3925]], "relaxed_in": "r²SCAN", "starting_structure": "a calculated one from the Alexandria database"}, "ground_state": {"method": "r²SCAN", "program": "our DFT code", "energy_above_hull_meV_per_atom": 70, "magnetic_order": "ferromagnetic", "kind_of_order_is_decided_in_this_method": false}, "notes_on_the_results": {"notes": ["The basins leave out 9% of the cell, where the density is under 0.001 electrons per bohr³.", "The remaining notes are on the crystal's structure and ground state.", "The magnetic order is undecided, since the lowest states are too close to rank with confidence.", "The ground state's Fermi level lies less than 0.1 eV above a gap of about 1.1 eV, with 1 electron between them for every 19 atoms, and less than 0.1 eV below a gap of about 5.5 eV, with 2 holes between them for every 19 atoms. The crystal's carriers and moments are those of holes in its anions' p bands. A functional without exact exchange spreads such holes too far, and so can a hybrid on the same symmetric structure. A real crystal would probably trap them, on single anions or in bonds between two, and not be a magnetic metal."]}, "run_times": {"this_property": ["Our DFT code, r²SCAN single point with Bader charges (19 atoms, 250 k-points, spin-polarised): 59 s on 16 vCPUs (Intel Xeon)."]}}